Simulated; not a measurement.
{"material": "amorphous Zr₆₅Ti₂₂Ta₁₃ oxide", "nominal_atomic_percent": {"O": 67.37, "Ta": 4.24, "Ti": 7.18, "Zr": 21.21}, "how_its_cells_were_made": "The learned potential PET-MAD-S 1.6 cooled 6 melts of about 98 atoms (starting temperature 3300 to 4000 K) at 72 to 88 K/ps, with its pressure corrected to DFT's, to 45% of their starting temperature, and then to 300 K in a few ps. VASP, in r²SCAN+rVV10 without spin, then relaxed each glass's atoms and volume at 0 K. Springs kept the hot anions from pairing. So fast a quench leaves more disorder than a real glass has, and the composition may really crystallise or unmix.", "cell": "Number 4 of 6. One cell's values scatter about the glass's.", "atoms_in_the_cell": {"O": 66, "Ta": 4, "Ti": 7, "Zr": 21}, "structure": {"method": "A learned potential's quench, last relaxed in r²SCAN+rVV10 by our DFT code.", "cubic_cell_side_angstrom": 10.599, "positions_angstrom": {"O": [[8.87, 4.45, 5.11], [2.9, 9.89, 8.84], [0.78, 3.03, 5.67], [10.09, 9.96, 5.14], [7.15, 8.29, 7.04], [7.51, 2.12, 8.14], [4.99, 10.24, 1.8], [6.72, 0.16, 5.34], [5.36, 8.47, 3.7], [7.96, 9.0, 4.4], [2.69, 9.55, 2.86], [10.03, 5.47, 0.03], [3.41, 2.46, 1.62], [4.21, 0.3, 4.44], [8.49, 1.94, 10.54], [6.61, 3.7, 1.13], [0.96, 1.82, 9.27], [2.0, 7.52, 6.83], [8.19, 4.92, 7.51], [7.7, 6.85, 9.07], [5.38, 9.83, 8.47], [3.95, 3.31, 5.44], [1.71, 6.21, 1.58], [2.33, 6.3, 9.2], [10.07, 0.22, 0.37], [4.22, 5.41, 7.05], [3.71, 8.23, 0.63], [4.61, 8.93, 6.07], [7.44, 6.57, 2.98], [2.09, 9.78, 5.66], [3.25, 7.15, 4.23], [0.86, 4.2, 3.46], [10.14, 7.68, 8.14], [5.79, 4.28, 8.85], [9.82, 5.86, 3.04], [3.38, 4.6, 3.29], [5.87, 4.54, 3.76], [2.09, 1.41, 6.93], [7.64, 2.37, 4.61], [0.08, 10.27, 8.02], [6.04, 6.6, 5.61], [0.36, 8.44, 2.67], [2.52, 3.77, 8.33], [2.17, 1.67, 3.8], [5.2, 2.09, 3.02], [4.86, 1.42, 6.88], [5.24, 7.13, 8.9], [10.16, 7.22, 5.24], [2.67, 0.47, 0.52], [10.15, 1.43, 3.69], [5.21, 6.14, 1.42], [4.35, 2.1, 9.39], [6.16, 0.82, 0.04], [9.15, 1.34, 6.25], [6.29, 8.86, 0.1], [8.13, 10.0, 9.2], [0.85, 3.17, 1.02], [8.18, 0.64, 2.52], [9.81, 3.0, 7.89], [1.09, 8.5, 0.15], [6.29, 3.58, 6.36], [0.44, 5.17, 7.31], [3.64, 4.43, 0.2], [2.21, 5.14, 5.5], [9.14, 3.68, 2.04], [8.11, 8.65, 1.74]], "Ta": [[8.17, 3.13, 6.53], [3.73, 0.75, 2.6], [0.29, 4.94, 1.62], [8.47, 0.4, 4.52]], "Ti": [[3.49, 8.88, 4.44], [2.35, 3.48, 4.33], [6.82, 8.68, 8.8], [2.26, 5.88, 7.47], [6.35, 8.56, 5.39], [1.07, 2.91, 7.57], [1.85, 8.1, 1.69]], "Zr": [[9.31, 1.13, 8.71], [9.87, 1.86, 1.73], [4.35, 5.53, 4.93], [6.35, 5.95, 7.63], [0.89, 0.93, 5.22], [3.99, 6.43, 10.29], [1.16, 10.22, 9.83], [0.33, 8.6, 6.6], [2.63, 2.66, 10.38], [9.23, 7.82, 3.3], [7.82, 10.35, 0.65], [7.83, 4.61, 3.29], [6.59, 2.67, 10.01], [9.51, 5.98, 8.74], [3.69, 10.44, 7.08], [4.79, 4.01, 1.95], [6.11, 7.83, 1.97], [5.6, 1.92, 4.96], [4.5, 10.09, 10.33], [4.46, 3.28, 7.62], [0.15, 5.28, 5.1]]}}, "density": {"method": "The volume that VASP's r²SCAN+rVV10 gave after the learned potential's quench.", "known_error": "It was 4% from the measured density (root mean square) in 45 oxide glasses and dense films.", "g_per_cm3": 5.62}, "thermal_conductivity": {"method": "Calculated by the harmonic theory of Allen and Feldman, in r²SCAN+rVV10 without spin, by our plane-wave PAW DFT code. That relaxed the cell's atoms again at its volume, to 0.003 eV/Å, and found its force constants by perturbation theory, at 500 eV and Γ. They were interpolated to 4×4×4 wavevectors, with the long-ranged forces of the Born charges. A mode's diffusivity sums its couplings to the others by the heat flux, and we gave that sum's delta function a Gaussian's standard deviation of 1.2 meV, which is four spacings of the lower half of the modes. The modes have Bose–Einstein statistics, and the structure is frozen at every temperature. Anharmonicity, the long free paths of sound waves, any electrons' heat and a film's interfaces are left out.", "known_error": "It usually reads low, and it failed its check on films. For about 55 bulk oxide glasses at room temperature, it gave a median 0.8 of the measured value, and 0.65 to 1.1 for eight in ten. About a quarter of those were measured as diffusivities, which we multiplied by our own heat capacities. For 19 oxide and nitride films the median was 0.8 too, but that range was 0.5 to 1.6, and it predicted the changes between one laboratory's films no better than assuming none. In–Zn and In–Ga–Zn oxides read 0.45 to 0.75, and no oxide of Hf or Zr could be checked. Other temperatures are nearly unchecked, and the cold values can be much lower still, as Si₃N₄'s was at 100 K.", "at_300_k_w_per_m_k": 1.01, "along_x_y_and_z_at_300_k_w_per_m_k": [1.01, 1.0, 1.04], "by_temperature_w_per_m_k": {"100 K": 0.462, "150 K": 0.671, "200 K": 0.825, "250 K": 0.935, "300 K": 1.01, "400 K": 1.11, "500 K": 1.17, "600 K": 1.2}}, "dielectric_response": {"method": "Perturbation theory in r²SCAN+rVV10 by our DFT code, on a shifted 2×2×2 mesh, with the ions' part from the harmonic modes at Γ. One soft mode can dominate that part in a cell.", "known_error": "These weren't themselves checked against measurements. In 356 oxide cells both constants were a median 2% above those of a method in VASP, whose static constant erred by about 25% against measured oxides. That one was 1.6 to 1.8 times too high for five of nine films with much La or Zr, and only 0.4 to 0.6 of the four highest measured constants, those of Nb₂O₅, SrTa₂O₆, LaLuO₃ and a bismuth borate.", "electronic_dielectric_constant": 4.95, "static_dielectric_constant": 25.2, "mean_born_charges_e": {"O": -2.61, "Ta": 6.25, "Ti": 5.18, "Zr": 5.3}}, "run_times": ["r²SCAN+rVV10 relaxation, perturbation theory with a field and Allen–Feldman sums in our DFT code (98 atoms): 880 s on 16 vCPUs (AMD EPYC)."]}